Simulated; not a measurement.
{"formula": "TbAl3Cl12", "space_group": "P3_112", "property": "point defect", "of": {"defect": "Cl vacancy", "site": ["Cl", "6c", 0.0097, 0.1754, 0.5145]}, "method": {"name": "HSE06 supercell at one k-point, with the atoms held where r²SCAN+rVV10 left them after a search in PBEsol, and corrected for its size", "program": "VASP 6.6.1, with our DFT code for the band gap and the permittivities, and pydefect 0.10.1 for the correction", "known_error": "Seven anion vacancies' levels were 0.5 eV from measured ones on average."}, "notes": ["Only the nearest neighbours are listed, so longer bonds may be left out.", "The remaining notes are on the crystal's structure and ground state.", "Tb is calculated as trivalent, with its 4f electrons held in the core, so their moment and levels are left out. Its PAW file is pslibrary's, regenerated with an added f projector that was set by agreement with VASP.", "The gap in r²SCAN+rVV10 is usually too narrow, but the 4f levels that are left out, above all Pr's and Tb's, can really lie inside a wide gap, and make the real one narrower still."], "caution": "Some of these results are doubtful; see the notes after them.", "values": {"host_band_gap_eV": 5.65, "stable_charges": [1, 0, -1], "transition_levels": [{"charges": "+1/0", "above_valence_band_eV": 3.7, "below_conduction_band_eV": 1.95}, {"charges": "0/-1", "above_valence_band_eV": 3.7, "below_conduction_band_eV": 1.94}]}, "structure": {"cell": {"a": 10.34, "c": 15.33}, "sites": [["Tb", "3a", 0.1691, 0.8309, "1/3"], ["Al", "3b", 0.9281, 0.0719, "5/6"], ["Al", "6c", 0.0299, 0.4423, 0.2654], ["Cl", "6c", 0.0097, 0.1754, 0.5145], ["Cl", "6c", 0.0207, 0.4787, 0.6087], ["Cl", "6c", 0.1577, 0.3384, 0.2845], ["Cl", "6c", 0.1611, 0.504, 0.8044], ["Cl", "6c", 0.2805, 0.1306, 0.3852], ["Cl", "6c", 0.5006, 0.1814, 0.8755]], "relaxed_in": "r²SCAN+rVV10", "starting_structure": "a calculated one from the Materials Project"}, "ground_state": {"method": "r²SCAN+rVV10", "program": "our DFT code", "energy_above_hull_meV_per_atom": 39, "magnetic_order_without_4f_moments": "none"}, "notes_on_the_results": {"notes": ["Charges from +1 to −1 were calculated, in a supercell of 48 atoms whose images lie 10.3 Å apart. There, at one mean-value k-point, away from Γ, VASP relaxed eight defect structures with PBEsol, and then, with r²SCAN+rVV10, the best at each charge that the defect held. A relaxation stops, often at its first step in the second functional, once it is predicted to gain under 4 meV more in the first or 8 meV in the second, and that gain is counted. One that runs out of steps may have up to 50 meV left. The size correction (after Kumagai and Oba) uses a static permittivity taken as 3.9. In our DFT code's perturbation theory with r²SCAN a polar vibration is too near zero in frequency to fix the permittivity, and that vibration is taken as real and very soft. Of two sites it is on the one that is lowest at a charge of +1, by 0.19 eV in PBEsol. Its other charges were started only there, and on another site its levels may differ. Of the six sites that Cl has, only three were calculated.", "VASP then ran HSE06 on three of the defect's structures and on the perfect cell, with the atoms held. Those are the states that were stable in r²SCAN or might become so, and the hybrid hasn't tested any other charge. The valence-band top is the perfect cell's highest level, moved by r²SCAN's step from its k-point to the true top, and the gap of 5.6 eV is HSE06's by our DFT code. The 4f electrons of Tb are held in the core, so any band edge, level or trapping that they would bring is left out.", "As the Fermi level rises through the gap, the defect's charge goes from +1 to 0, then −1. (+1/0) lies 3.70 eV above the valence-band top and 1.95 eV below the conduction-band bottom. (0/−1) lies 3.70 eV above the valence-band top and 1.94 eV below the conduction-band bottom.", "Counting from the valence-band top, the study from r²SCAN+rVV10's energies, in the same gap, has (+1/0) at 3.59 eV; (0/−1) at 3.82 eV.", "At a charge of +1, one Al atom nearby moves 1.5 Å away from the site, and then has 4 Cl at 2.11 to 2.26 Å. At a charge of 0, with one unpaired electron and 61% of the atoms' spin on one Al, one Cl atom nearby moves 2.2 Å, to lie between two empty sites, and then has 1 Al at 2.32 Å and 1 Tb at 2.62 Å. At a charge of −1, its nearest Al (at first 2.14 Å away) moves about 0.7 Å inwards.", "It didn't settle on every site, so a lower one may have been missed.", "The charge 0 is stable by only 0.01 eV, which is within this method's error, so it may not be stable at all. HSE06 often makes so wide a gap too narrow, by a few tenths of an eV or, in the widest, by over 2 eV, so levels may lie further from one edge or both than is given, and one just inside the true gap may be missed."]}, "run_times": {"this_property": ["Our DFT code, r²SCAN single point (48 atoms, 12 k-points): 48 s on 4 vCPUs (Intel Xeon).", "Our DFT code, r²SCAN single point (48 atoms, 48 k-points): 20 s on 16 vCPUs (AMD EPYC).", "Our DFT code, r²SCAN single point with band energies, 3 runs (48 atoms): from 19 s (12 k-points, bands at 3 k-points) to 34 s (18 k-points, bands at 4 k-points) on 16 vCPUs (Intel Xeon), summing to 84 s.", "Our DFT code, HSE06 single point (48 atoms, 3 k-points): 2.3 min on 32 vCPUs (Intel Xeon).", "Our DFT code, r²SCAN DFPT Γ-point phonons, permittivity and Born charges with their ground state (48 atoms, 12 k-points): 76 min on 16 vCPUs (Intel Xeon).", "pydefect, finite-size charge corrections, 9 runs: 2 to 3 s each on 4 vCPUs, summing to 21 s.", "Its runs, timed or not, include those on the perfect crystal, and the semilocal search for the defect's structures."]}}